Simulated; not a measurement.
{"formula": "Ca3SbBO3", "space_group": "P6_3/mmc", "property": "orbital make-up of the electronic states", "method": {"name": "r²SCAN, with Löwdin's projections of the states", "program": "our DFT code", "known_error": "In our tests on 61 crystals, our DFT code and VASP agreed within 0.05 eV on a centre and 1 point on a share nine times in ten, but another choice of orbitals often changes a share by 10 to 60% of itself, and typically moves a centre by 0.1 eV, or by 0.3 for an early metal's d and 0.7 for a metal's p."}, "notes": ["Our DFT code projects the states on free atoms' orbitals, made orthogonal by Löwdin's method, and our own script averages over energy, so counts and shares are approximate.", "A shell's centre is the mean energy of the middle 80% of its filled states, over all its element's atoms, and its marks are the means around their 10% and 90% points. Its count includes its share of the bonds, so a formally empty shell has one too.", "What a shell has below the lowest energy that is counted, as in the 2s bands of N, O and F, is left out, so its count can be short.", "Energies are from the valence-band top, and states are counted down to −12 eV, or −17 for Sb 5s. A shell may have gaps between its marks, so its centre is a mean and needn't be a level. Weight in a distant band can pull a mark far out, and the centre too.", "The shares of the highest filled and the lowest empty state are means over any states that are degenerate with them. Those within 0.3 eV can differ, since a flatter band nearby can outweigh that state.", "The rest of the states lies in shells that aren't named, such as most elements' outer s, or in no orbital, as between the atoms. Most metals' empty p shells aren't projected on, so their neighbours' counts and shares take in part of that weight.", "The empty d shell of Ca is projected on for the shares, and not for the counts.", "The d shell of Ca is wide enough to take in part of the neighbours' states, so its weight in the filled states can be too high.", "These states are calculated without spin–orbit coupling, which would split Sb 5p.", "The remaining notes are on the crystal's structure and ground state.", "The gap in r²SCAN is typically 20 to 30% too narrow, by our tests.", "With spin–orbit coupling a gap in r²SCAN is usually too narrow, so it needn't be nearer the real one than the gap without."], "values": {"filled_shells": {"Sb 5s": {"electrons_per_atom": 1.7, "centre_eV": -7.74, "lower_mark_eV": -7.9, "upper_mark_eV": -7.3}, "Sb 5p": {"electrons_per_atom": 5.0, "centre_eV": -0.76, "lower_mark_eV": -1.3, "upper_mark_eV": -0.3}, "B 2p": {"electrons_per_atom": 1.0, "centre_eV": -6.1, "lower_mark_eV": -6.9, "upper_mark_eV": -5.8}, "O 2p": {"electrons_per_atom": 5.2, "centre_eV": -4.59, "lower_mark_eV": -7.2, "upper_mark_eV": -2.8}}, "shares_within_0.3_eV_of_the_valence_band_top_percent": {"Sb 5p": 75, "Ca 3d": 21, "O 2p": 2, "the rest": 2}, "shares_within_0.3_eV_of_the_conduction_band_bottom_percent": {"Ca 3d": 74, "O 2p": 3, "B 2p": 2, "the rest": 20}, "shares_of_the_highest_filled_state_percent": {"Sb 5p": 75, "Ca 3d": 21, "O 2p": 3, "the rest": 1}, "shares_of_the_lowest_empty_state_percent": {"Ca 3d": 70, "O 2p": 3, "the rest": 28}}, "structure": {"cell": {"a": 5.132, "c": 12.781}, "sites": [["Ca", "2b", 0, 0, 0.25], ["Ca", "4f", "1/3", "2/3", 0.6135], ["Sb", "2a", 0, 0, 0], ["B", "2c", "1/3", "2/3", 0.25], ["O", "6h", 0.4879, 0.9758, 0.25]], "relaxed_in": "r²SCAN", "starting_structure": "a calculated one, made by putting other elements into a structure from the Materials Project or the Crystallography Open Database and relaxing it with the learned potential PET-OMat"}, "ground_state": {"method": "r²SCAN", "program": "our DFT code", "energy_above_hull_meV_per_atom": 0, "magnetic_order": "none"}, "run_times": {"this_property": ["Our DFT code, r²SCAN single point with density of states, 2 runs (16 atoms, 108 k-points, 845-point k-mesh for the density of states): 14 s each on 16 vCPUs (AMD EPYC).", "Of these, the runs added for the analysis of the shells (methods run: r²SCAN) used 3.7 vCPU-minutes.", "Of these, the runs added for the analysis of the band edges (methods run: r²SCAN) used 3.7 vCPU-minutes.", "A calculation may also rest on runs that weren't added for it."]}}